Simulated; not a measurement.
{"formula": "InGaP2", "space_group": "P-4m2", "property": "point defect", "of": {"defect": "P vacancy"}, "method": {"name": "HSE06 supercell at one k-point, with the atoms relaxed from where r²SCAN left them after a search in PBEsol, and corrected for its size, with r²SCAN's changes of energy in a larger supercell of 96 atoms", "program": "VASP 6.6.1, with our DFT code for the band gap and the permittivities, and pydefect 0.10.1 for the correction", "known_error": "Seven anion vacancies' levels were 0.5 eV from measured ones on average; those tests had no larger supercell and no relaxation in the hybrid."}, "notes": ["Charges from +3 to −3 were calculated, in a supercell of 48 atoms whose images lie 10.6 Å apart. There, at one mean-value k-point, away from Γ, VASP relaxed 20 defect structures with PBEsol, and then, with r²SCAN, the best at each charge that the defect held. A relaxation stops, often at its first step in the second functional, once it is predicted to gain under 4 meV more in the first or 8 meV in the second, and that gain is counted. One that runs out of steps may have up to 50 meV left. The size correction (after Kumagai and Oba) uses a static permittivity of 12.2 to 12.3 by axis.", "Only the nearest neighbours are listed, so longer bonds may be left out.", "The remaining notes are on the crystal's structure and ground state.", "The gap in r²SCAN is typically 20 to 30% too narrow, by our tests."], "caution": "Some of these results are doubtful; see the notes after them.", "values": {"host_band_gap_eV": 1.76, "stable_charges": null, "transition_levels": [{"charges": "+1/0", "above_valence_band_eV": 1.27, "below_conduction_band_eV": 0.49}, {"charges": "0/-2", "above_valence_band_eV": null, "below_conduction_band_eV": null}], "capture_of_a_carrier": {"charge_before": 0, "captures": "hole", "zero_phonon_line_eV": 1.27, "relaxation_energy_eV": 0.45, "mean_phonon_energy_meV": 20, "huang_rhys_factor": 22.3, "classical_barrier_to_nonradiative_capture_eV": 0.36, "emission_peak_if_radiative_eV": 0.81, "emission_width_at_300_K_eV": 0.37}}, "structure": {"cell": {"a": 4.002, "c": 5.718}, "sites": [["In", "1a", 0, 0, 0], ["Ga", "1c", 0.5, 0.5, 0.5], ["P", "2g", 0, 0.5, 0.2714]], "relaxed_in": "r²SCAN", "starting_structure": "an ordered model of a disordered alloy, made by putting other elements into a structure from the Materials Project or the Crystallography Open Database and relaxing it with the learned potential PET-OMat"}, "ground_state": {"method": "r²SCAN", "program": "our DFT code", "energy_above_hull_meV_per_atom": 29, "magnetic_order": "none"}, "notes_on_the_results": {"notes": ["VASP then relaxed the perfect cell and seven of the defect's structures in HSE06, on the same lattice. The perfect cell's atoms moved by up to 0.01 Å, which gained 0.00 eV, and the defect's structures were given the same moves beforehand. The valence-band top is the perfect cell's highest level, moved by r²SCAN's step from its k-point to the true top. The gap of 1.76 eV is HSE06's by our DFT code on r²SCAN's structure, plus the 0.01 eV by which relaxing widened it at the cell's k-point.", "The study in r²SCAN has these doubts. The closed shell at a charge of −1 came out unstable beside a stable open one, from whose structure it wasn't started. So a lower form or spin of it may have been missed, and its energy and levels aren't settled. That charge may be the lowest in mid-gap, so the energy there isn't settled. The hybrid started only from its structures, so a level beside a charge of −1 isn't settled here either.", "With r²SCAN, VASP also relaxed the states that are stable or nearly so in a larger supercell, of 96 atoms whose images lie 14.0 Å apart, and corrected them likewise. That changed their energies by +0.06 eV at +3, +0.09 eV at +2, +0.10 eV at +1, +0.06 eV at 0, +0.31 eV at −1, −0.13 eV at −2 and +0.01 eV at −3. HSE06 wasn't run in that cell, and its energies at those charges are given the same changes.", "As the Fermi level rises through the gap, the defect's charge seems to go from +1 to 0, then −2. (+1/0) lies 1.27 eV above the valence-band top and 0.49 eV below the conduction-band bottom. (0/−2) isn't settled, and came out 1.46 eV above the valence-band top and 0.31 eV below the conduction-band bottom. It takes more than one electron at once (negative U), and there the charge −1 lies 0.18 eV higher.", "Counting from the valence-band top, the study from r²SCAN's energies, in HSE06's gap of 1.75 eV on r²SCAN's structure, has (+1/0) at 1.13 eV; (0/−2) at 1.35 eV. Not all of that study's levels are settled.", "At a charge of +1, its 2 nearest Ga (at first 2.39 Å away) move about 0.5 Å outwards, and its 2 nearest In (at first 2.53 Å away) move about 0.4 Å inwards. At a charge of 0, with one unpaired electron and 43% of the atoms' spin on one Ga, its 2 nearest Ga (at first 2.39 Å away) move by up to 0.6 Å outwards, and its 2 nearest In (at first 2.53 Å away) move about 0.4 Å inwards. At a charge of −2, with one unpaired electron and 38% of the atoms' spin on one In and one Ga, one In atom nearby moves 1.2 Å towards the site, and then has 3 P at 2.72 to 3.02 Å, 2 Ga at 2.85 Å and 1 In at 3.02 Å.", "At a charge of +3 it can rearrange, but the best such structure that was found misses being stable by 0.06 eV where it comes nearest: its 2 nearest Ga (at first 2.39 Å away) move about 0.6 Å outwards, and its 2 nearest In (at first 2.53 Å away) move about 0.5 Å outwards.", "The defect's own relaxation in HSE06 gained 0.01 eV at +3, 0.01 eV at +2, 0.01 eV at +1, 0.01 eV at 0, 0.01 eV at −1, 0.01 eV at −2 and 0.02 eV at −3.", "At a charge of 0 the defect can capture a hole from the valence-band top, which frees 1.27 eV. The atoms then move, by 4.8 amu^½ Å in mass-weighted distance, and give 0.45 eV to phonons, so the emission peaks at 0.81 eV. Of that relaxation, 0.05 eV is the correction for the cell's size, mostly for the ions' polarisation beyond it. The motion and its forces are only those within the cell. By the forces that set off that motion, the phonons' mean energy is 20 meV, and so the Huang–Rhys factor is 22. That makes the band 0.23 eV wide at half its height in the cold, and 0.37 eV at 300 K. The two states' parabolas cross 0.36 eV up, which is the classical barrier to capture without light. Any error in HSE06's gap passes into these energies. Stiff modes rule the phonons' mean energy, so the Huang–Rhys factor is a lower bound. In our one test, HSE06 put the emission of C in GaN 0.6 eV too low.", "The remaining notes are on the crystal's structure and ground state.", "Another structure of this formula, one from Alexandria in space group I-42d, lies 17 meV per atom below the crystal."]}, "run_times": {"this_property": ["Our DFT code, r²SCAN single point (4 atoms, 96 k-points): 8 s on 4 vCPUs (Intel Xeon Platinum 8488C).", "Our DFT code, HSE06 single point with band energies (4 atoms, 245 k-points, bands at 1 k-point): 27 s on 16 vCPUs (AMD EPYC).", "Our DFT code, r²SCAN single point with band energies (4 atoms, 245 k-points, bands at 4 k-points): 6 s on 4 vCPUs (AMD EPYC).", "Our DFT code, r²SCAN DFPT Γ-point phonons, permittivity and Born charges with their ground state (4 atoms, 256 k-points, 864-point k-mesh for the density and further k-points of its own for the field's response): 58 s on 4 vCPUs (Intel Xeon 6975P-C).", "pydefect, finite-size charge corrections, 37 runs: 1 to 3 s each on 4 vCPUs (AMD EPYC), summing to 71 s.", "Its runs, timed or not, include those on the perfect crystal, and the semilocal search for the defect's structures."]}}